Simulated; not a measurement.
{"material": "amorphous Al₀.₆Ti₀.₄O₁.₂₄N₀.₃₁ on GaN", "family": "amorphous insulators on GaN and silicon carbide", "design": {"channel": "GaN", "host": "Al", "guest": "Ti", "share": 0.4, "nitrogen": 0.2}, "what": "one cell of amorphous Al₀.₆Ti₀.₄O₁.₂₄N₀.₃₁", "formula": "Al27Ti18N13O57", "method": "Quenched from the melt with the learned potential PET-MAD, which also gave the vibrations, and relaxed with its cell in r²SCAN (our DFT code). The gap with vibrations is from one snapshot, so its difference from the gap at rest is noisy. A gap is at Γ. It passes over one filled level for every 20 anions, and up to as many empty ones that are spread over fewer than ten atoms. The optical permittivity is from r²SCAN in VASP.", "check_against_measurements": {"summary": "Barriers for holes were compared with 18 photoemission values from three groups, mostly of simple oxides on GaN. A change of insulator within one group's values was 0.63 eV off, against 1.03 eV for predicting no change, but among the metal oxides alone it was hardly better than predicting no change. Barriers for electrons failed the same check (1.6 eV off, no better than no change), and oxynitrides, the interface's own dipole and the other properties are unchecked.", "properties": {"barrier for holes": {"bar": "missed, with an error in a change of 0.63 eV, where 0.5 was allowed and predicting no change gives 1.03", "least_change_taken_as_resolved": "0.65 eV"}}, "failed": {"barrier for electrons": "an error in a change of 1.63 eV, against a bar of 0.50 and 1.60 for predicting no change"}}, "known_limit": "Against 12 measured cases on GaN and SiC, ten of this method's conduction edges were within about 0.8 eV, as often high as low. MgO's was about 3 eV too low, and that of an oxide of Al and Ti 1.5 eV too high. So a change in the barrier for electrons between insulators was no better than predicting none.", "caveats": ["By our own rule, a cell is partly crystallised if its cations' strongest Bragg peak is over half a perfect crystal's. Glassy ones have 0.15 to 0.4 of it, and some lie between.", "The hybrid's gaps of these glasses can miss those of real films by about 2 eV either way. Silica's is 9.9 eV against a measured 8.9 (Afanas'ev and Stesmans, 2000), and MgO's barriers on GaN are 2.3 eV for holes and 0.1 for electrons, against a measured 1.2 and 2.8 (Supardan and colleagues, 2019)."], "quench_ps": 14.7, "partly_crystallised": false, "density_g_cm3": 3.275, "optical_permittivity_zz": 4.112, "gap_ev": {"r2scan": 3.101, "hse06": 4.199, "dielectric_dependent_pbe0": 4.903, "dielectric_dependent_pbe0_with_vibrations": 4.737}, "cations": {"Al": {"anions_around": 4.37, "median_bond_angstrom": 1.816}, "Ti": {"anions_around": 5.278, "median_bond_angstrom": 1.953}}, "largest_force_left_ev_angstrom": 0.046, "structure_from_learned_potential": {"lattice_angstrom": [[11.114, 0.0, 0.0], [0.0, 11.114, 0.0], [0.0, 0.0, 11.114]], "sites_fractional": [["N", 0.1858, 0.9335, 0.5856], ["O", 0.334, 0.3242, 0.6276], ["O", 0.9737, 0.5493, 0.5581], ["O", 0.9154, 0.3336, 0.9959], ["Al", 0.3973, 0.9536, 0.1365], ["Al", 0.5685, 0.237, 0.6342], ["Al", 0.665, 0.5236, 0.6364], ["Al", 0.8095, 0.2641, 0.6999], ["O", 0.4408, 0.8605, 0.0004], ["O", 0.887, 0.7625, 0.9425], ["O", 0.022, 0.8578, 0.0939], ["Al", 0.5909, 0.317, 0.8452], ["Ti", 0.2265, 0.0241, 0.426], ["O", 0.7695, 0.6349, 0.7123], ["Al", 0.4383, 0.0686, 0.7913], ["Ti", 0.3051, 0.8611, 0.8962], ["Al", 0.8638, 0.669, 0.583], ["O", 0.5449, 0.6449, 0.0901], ["O", 0.9701, 0.7768, 0.6493], ["Al", 0.8742, 0.0099, 0.8362], ["O", 0.4941, 0.2147, 0.2611], ["Al", 0.8257, 0.2049, 0.9861], ["O", 0.6371, 0.7846, 0.3405], ["Al", 0.5618, 0.7671, 0.9961], ["O", 0.8815, 0.4441, 0.2635], ["O", 0.2374, 0.3092, 0.8663], ["Al", 0.7515, 0.6706, 0.3624], ["Ti", 0.1269, 0.5913, 0.4949], ["O", 0.1388, 0.4054, 0.6557], ["O", 0.585, 0.6992, 0.8566], ["N", 0.2891, 0.3389, 0.3112], ["O", 0.1954, 0.6315, 0.6462], ["O", 0.8731, 0.3987, 0.7749], ["Al", 0.8367, 0.2983, 0.2828], ["O", 0.5721, 0.0049, 0.851], ["O", 0.5191, 0.432, 0.9295], ["N", 0.5027, 0.5711, 0.6351], ["O", 0.7421, 0.5819, 0.5021], ["O", 0.6425, 0.5797, 0.2878], ["Al", 0.3374, 0.2172, 0.2112], ["Ti", 0.6492, 0.029, 0.989], ["Ti", 0.331, 0.4042, 0.9548], ["O", 0.1188, 0.9367, 0.3363], ["Ti", 0.9721, 0.5656, 0.2088], ["N", 0.3733, 0.7836, 0.76], ["O", 0.6606, 0.8989, 0.539], ["O", 0.697, 0.3025, 0.3593], ["N", 0.7657, 0.9006, 0.7716], ["Ti", 0.7572, 0.7503, 0.8347], ["O", 0.1025, 0.7344, 0.4424], ["Ti", 0.9077, 0.4758, 0.9292], ["Al", 0.616, 0.5093, 0.0359], ["Ti", 0.5278, 0.903, 0.4074], ["O", 0.9216, 0.2833, 0.5856], ["O", 0.4331, 0.778, 0.5032], ["O", 0.8121, 0.1995, 0.1574], ["O", 0.6432, 0.0329, 0.3675], ["O", 0.8581, 0.1654, 0.8188], ["Ti", 0.1345, 0.9682, 0.1729], ["Al", 0.9885, 0.4409, 0.6785], ["O", 0.2933, 0.0635, 0.2292], ["Ti", 0.7917, 0.9342, 0.4316], ["O", 0.0034, 0.553, 0.0568], ["Al", 0.9104, 0.0925, 0.2219], ["O", 0.6896, 0.8494, 0.0367], ["O", 0.1075, 0.1559, 0.6929], ["N", 0.8544, 0.696, 0.2219], ["O", 0.927, 0.1878, 0.3518], ["Ti", 0.0296, 0.8614, 0.5292], ["O", 0.162, 0.7558, 0.8899], ["N", 0.296, 0.512, 0.4854], ["O", 0.1189, 0.5481, 0.3043], ["Al", 0.6133, 0.4295, 0.3061], ["Al", 0.4516, 0.6379, 0.7769], ["O", 0.7545, 0.5346, 0.9666], ["O", 0.8271, 0.0339, 0.9934], ["Al", 0.9895, 0.1646, 0.5025], ["O", 0.0304, 0.5446, 0.814], ["N", 0.6594, 0.3631, 0.6951], ["O", 0.2501, 0.9176, 0.0661], ["O", 0.2765, 0.4849, 0.0944], ["Al", 0.649, 0.9804, 0.6782], ["Al", 0.1446, 0.0133, 0.7357], ["Ti", 0.2743, 0.5019, 0.2566], ["Al", 0.1692, 0.6194, 0.8059], ["Al", 0.2029, 0.2743, 0.7163], ["Al", 0.5929, 0.1797, 0.3765], ["O", 0.691, 0.1338, 0.6432], ["O", 0.0267, 0.9557, 0.8368], ["N", 0.3197, 0.5369, 0.8224], ["Ti", 0.3577, 0.8776, 0.6236], ["Al", 0.2884, 0.4841, 0.6588], ["O", 0.4815, 0.9939, 0.655], ["N", 0.3851, 0.2633, 0.0572], ["Al", 0.5292, 0.6974, 0.2435], ["N", 0.2898, 0.0065, 0.8167], ["N", 0.6565, 0.212, 0.9623], ["O", 0.5067, 0.4424, 0.4231], ["O", 0.1493, 0.1582, 0.4588], ["O", 0.8546, 0.7741, 0.4518], ["Al", 0.0306, 0.8267, 0.9365], ["Ti", 0.3707, 0.3466, 0.4585], ["O", 0.4583, 0.8532, 0.2455], ["O", 0.8473, 0.9484, 0.2515], ["O", 0.6036, 0.3981, 0.1504], ["Ti", 0.8506, 0.8246, 0.126], ["O", 0.4004, 0.6162, 0.2957], ["O", 0.4841, 0.2174, 0.7718], ["Ti", 0.4394, 0.5994, 0.4807], ["Ti", 0.5398, 0.2423, 0.0947], ["O", 0.0463, 0.0952, 0.1432], ["O", 0.3917, 0.9951, 0.4411], ["O", 0.4986, 0.2212, 0.4962], ["O", 0.528, 0.0543, 0.0983], ["N", 0.9188, 0.0034, 0.5106]]}, "structure_after_r2scan": {"lattice_angstrom": [[10.95, -0.319, -0.091], [-0.319, 11.185, 0.006], [-0.091, 0.006, 11.123]], "sites_fractional": [["N", 0.1885, 0.9327, 0.5844], ["O", 0.3374, 0.3269, 0.6311], ["O", 0.9726, 0.5466, 0.5587], ["O", 0.9313, 0.3384, 0.9954], ["Al", 0.3983, 0.9463, 0.1372], ["Al", 0.5598, 0.2361, 0.6332], ["Al", 0.6569, 0.5203, 0.6335], ["Al", 0.8052, 0.2651, 0.6973], ["O", 0.433, 0.8437, 0.0087], ["O", 0.8759, 0.767, 0.9374], ["O", 0.0194, 0.865, 0.0875], ["Al", 0.5917, 0.3177, 0.8468], ["Ti", 0.2308, 0.023, 0.4237], ["O", 0.7654, 0.6352, 0.7073], ["Al", 0.4438, 0.0601, 0.7935], ["Ti", 0.3031, 0.8606, 0.8959], ["Al", 0.8651, 0.6631, 0.5808], ["O", 0.5503, 0.6419, 0.0859], ["O", 0.9719, 0.7746, 0.6514], ["Al", 0.8751, 0.0199, 0.8393], ["O", 0.4896, 0.2166, 0.2626], ["Al", 0.8318, 0.2117, 0.989], ["O", 0.6395, 0.7833, 0.3364], ["Al", 0.5642, 0.7695, 0.9973], ["O", 0.8737, 0.4491, 0.2624], ["O", 0.2298, 0.304, 0.8666], ["Al", 0.7513, 0.6719, 0.36], ["Ti", 0.1275, 0.589, 0.4931], ["O", 0.1411, 0.405, 0.6566], ["O", 0.5894, 0.7074, 0.8563], ["N", 0.2828, 0.3357, 0.3065], ["O", 0.2047, 0.6307, 0.6425], ["O", 0.8693, 0.3998, 0.7742], ["Al", 0.8395, 0.3003, 0.2917], ["O", 0.5636, 0.9961, 0.8718], ["O", 0.5162, 0.4259, 0.9306], ["N", 0.4953, 0.5702, 0.637], ["O", 0.7381, 0.5787, 0.4984], ["O", 0.6381, 0.5781, 0.2874], ["Al", 0.3305, 0.215, 0.2102], ["Ti", 0.6501, 0.0353, 0.9998], ["Ti", 0.3271, 0.4019, 0.9545], ["O", 0.1148, 0.9345, 0.3357], ["Ti", 0.9689, 0.5728, 0.2073], ["N", 0.3728, 0.7845, 0.7607], ["O", 0.6623, 0.896, 0.5322], ["O", 0.6963, 0.3011, 0.3643], ["N", 0.7628, 0.9122, 0.7654], ["Ti", 0.7571, 0.7587, 0.8186], ["O", 0.1021, 0.7315, 0.4438], ["Ti", 0.9106, 0.4772, 0.9274], ["Al", 0.6165, 0.5062, 0.0386], ["Ti", 0.5275, 0.8976, 0.4014], ["O", 0.9266, 0.2852, 0.5902], ["O", 0.4311, 0.7708, 0.503], ["O", 0.8209, 0.204, 0.1624], ["O", 0.6411, 0.0344, 0.3661], ["O", 0.8562, 0.1718, 0.8181], ["Ti", 0.1351, 0.9729, 0.1733], ["Al", 0.9895, 0.4375, 0.6787], ["O", 0.2944, 0.059, 0.2384], ["Ti", 0.7965, 0.934, 0.4275], ["O", 0.0013, 0.5693, 0.0556], ["Al", 0.9202, 0.103, 0.229], ["O", 0.6865, 0.8602, 0.054], ["O", 0.1053, 0.1511, 0.6796], ["N", 0.8558, 0.7014, 0.2214], ["O", 0.9363, 0.1968, 0.3604], ["Ti", 0.0301, 0.8578, 0.5271], ["O", 0.1557, 0.7575, 0.8871], ["N", 0.2932, 0.5049, 0.481], ["O", 0.1162, 0.548, 0.3038], ["Al", 0.6152, 0.4265, 0.3099], ["Al", 0.4524, 0.6433, 0.7773], ["O", 0.755, 0.5203, 0.9659], ["O", 0.8323, 0.0429, 0.9951], ["Al", 0.0035, 0.1679, 0.5146], ["O", 0.0339, 0.5446, 0.8109], ["N", 0.6542, 0.3636, 0.6934], ["O", 0.25, 0.928, 0.0629], ["O", 0.2708, 0.4782, 0.0925], ["Al", 0.6552, 0.9844, 0.6622], ["Al", 0.1445, 0.0119, 0.7314], ["Ti", 0.2677, 0.4961, 0.2541], ["Al", 0.1754, 0.6222, 0.8029], ["Al", 0.2021, 0.275, 0.7142], ["Al", 0.5862, 0.1763, 0.3791], ["O", 0.6884, 0.1407, 0.6353], ["O", 0.0245, 0.9599, 0.8355], ["N", 0.3209, 0.5387, 0.8267], ["Ti", 0.3582, 0.8702, 0.6198], ["Al", 0.2979, 0.4868, 0.6583], ["O", 0.4882, 0.989, 0.6584], ["N", 0.3801, 0.2598, 0.0572], ["Al", 0.5307, 0.6923, 0.2387], ["N", 0.2887, 0.0036, 0.8163], ["N", 0.6581, 0.2153, 0.9663], ["O", 0.506, 0.4387, 0.4263], ["O", 0.1662, 0.1602, 0.4589], ["O", 0.8569, 0.7748, 0.4524], ["Al", 0.0262, 0.8293, 0.9318], ["Ti", 0.3626, 0.3407, 0.4569], ["O", 0.4555, 0.8457, 0.2457], ["O", 0.8535, 0.9555, 0.2536], ["O", 0.6036, 0.3969, 0.1536], ["Ti", 0.849, 0.8325, 0.1287], ["O", 0.3991, 0.6103, 0.2929], ["O", 0.4846, 0.2096, 0.7737], ["Ti", 0.4398, 0.5948, 0.4763], ["Ti", 0.5364, 0.2413, 0.0966], ["O", 0.0574, 0.1039, 0.1514], ["O", 0.3945, 0.9839, 0.4423], ["O", 0.4869, 0.2155, 0.4947], ["O", 0.5249, 0.0549, 0.1063], ["N", 0.926, 0.0035, 0.5107]]}, "run_times": ["r²SCAN and HSE06 on the channel's crystal in our DFT code (4 atoms): 11 s on 16 vCPUs (Intel Xeon).", "melt, quench and vibrations of the glass with PET-MAD, 6 runs (115 atoms): 2,244 to 2,670 s each on 4 vCPUs (AMD EPYC).", "r²SCAN relaxation of the glass in our DFT code, 6 runs (115 atoms): 169 to 391 s each on 16 vCPUs (AMD EPYC, Intel Xeon).", "levels of the glass in our DFT code, once with HSE06 and twice with dielectric-dependent PBE0, 6 runs (115 atoms): 301 to 462 s each on 16 vCPUs (AMD EPYC, Intel Xeon).", "melt and quench of the insulator on the channel with PET-MAD, 10 runs (303 atoms): 858 to 2,095 s each on 16 vCPUs (AMD EPYC, Intel Xeon).", "r²SCAN relaxation of the stack in our DFT code, 10 runs (393 atoms): 319 to 737 s each on 16 vCPUs (AMD EPYC, Intel Xeon)."]}